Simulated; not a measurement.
{"film": "amorphous In–Sn–Zn oxide (In:Sn:Zn = 3:1:2)", "defect": "one added H", "series": "Added H atoms in amorphous In–Sn–Zn oxide (In:Sn:Zn = 3:1:2), from site to site", "method": "Plane-wave PAW DFT in our DFT code, at the one k-point (¼, ¼, ¼) and at the film's own fixed lattice. r²SCAN found the structures, with the middle of a smooth cutoff at 330 eV in the searches and then at 540 eV. HSE06, DD-PBE0 and HISS are single points at those structures, at 510 eV. DD-PBE0 has 1/ε∞ = 0.251 of exact exchange, by the film's calculated ε∞, and HISS is a double range-separated hybrid. An even number of electrons was relaxed without spin, and then tested for a lower magnetic state in r²SCAN, but in the hybrids only at saddles with a narrow gap. \"HSE06, relaxed\" is no single point, but has each structure converged again in HSE06. At each charge DFT relaxed starting structures about the site, and for a full shell that stayed there a learned potential proposed more. The lowest form at the site was taken, which needn't be the lowest in the cell. Where hops were searched, it then settled, step by step, into any lower minimum that it reaches with its electrons kept, either over less than 0.2 eV or, if that minimum is no hop away, by a way no higher than its lowest hop. Values are for the settled form unless they say otherwise. H was searched throughout one sphere, of radius 3.5 Å about an O, so its forms lie at different places. At +1 it's a hydroxyl. At −1 it was searched as H⁻ on metal, and separately as a hydroxyl beside two electrons that metals trap within 4.2 Å of the H, and a level takes the lower of those in each method unless it says otherwise. That second search mostly began by drawing two metals together as the O between them made way, or by making room for a lone pair on any Sn, Sb or Ge. It had no learned potential, hops or settling, so how fast its form arises is unknown, and charge 0 wasn't started from it. A hop moves an O or H by over 1.5 Å to another site, or changes what an H is bonded to. It keeps any trapped electrons at every minimum and saddle on its way, and in r²SCAN has a barrier back of at least 0.15 eV. Its barrier is r²SCAN's highest saddle over the start, with no zero-point energy or correction for images. Where it has several, those within 0.1 eV of that one were tested too, and some lower ones, as where its prefactor is large. Its rate adds the waiting time over any of them that lengthens the wait by a quarter or more in some method. An untested one may still be the slowest. A rate is along that one way, and counts no time in any minimum but the start. A hop's end may fall further. A single hop may be undone, so these aren't the activation energies of diffusion. Climbing-image nudged elastic bands (NEBs) ran towards the likeliest neighbouring minima. A saddle was sought at each hump, and any that converged was relaxed down both sides, until saddles, or NEBs with no hump, joined the two ends, or a few rounds had run. The lowest hops found are given, with each sort of end in turn. Rates are from harmonic transition-state theory with quantum modes and no thermal expansion, times Skodje and Truhlar's tunnelling factor for a parabolic barrier. A prefactor is one saddle's rate divided by exp(−barrier/kT), so it includes the zero-point energy, which the barrier leaves out. Every method's rate has r²SCAN's prefactor, in which any other mode within 15 cm⁻¹ of zero counts as 15. The modes are the whole cell's, at the lower cutoff. Structures and charges are r²SCAN's. A metal counts as bonded to O and to H within 2.65 and 2.45 Å for In, 2.6 and 2.35 Å for Sn and 2.5 and 2.25 Å for Zn. A bond to O is broken or made if it passes that by 0.15 Å on both sides. Coordinates are in Å from the O, the vacant site, the H or the middle of two H.", "film's_making": "The film is modelled by 6 cubic and periodic cells of 145 atoms, with no surface and no hydrogen of their own. They're fully oxidised (In at +3, Sn at +4, Zn at +2), so no cation dopes them, and they have no carriers. A learned potential cooled each from a melt, at 30 K/ps from 1,900 to 700 K, at no pressure. Its cations began mixed at random, and cells so small can't show whether they would separate. r²SCAN relaxed the cells to zero pressure, though a cube keeps a shear stress, mostly of 1 to 2 GPa, and aged them: it put a vacancy (neutral, and +2) or a proton at each O, or a hydride beside each metal atom, relaxed, undid that and relaxed again, and kept forms that were over 0.04 eV lower with no O–O or metal–metal bond. A wider search can still find lower ones. A sputtered or ALD film isn't made so, and its structure may differ.", "known_errors": "A random sample of defects was repeated, across some tens of amorphous oxides of In or Sn with various other cations. At the same structures, 55 r²SCAN barriers differed in VASP by 0.04 eV (root mean square; 5% of their mean). Against the RPA at the same structures, 227 barriers differed by 14% of their mean in r²SCAN, 8% in HSE06, 7% in DD-PBE0 and 18% in HISS (root mean squares). On average r²SCAN's were 7% lower, and HISS's 7% higher. The following tests are of the same methods in amorphous In–Ga–Zn oxides, and not in this film. At 34 sites r²SCAN's search was repeated with twice the effort and another seed. Of their 50 lowest barriers, 37 stayed within 0.05 eV. The rest moved by a median of 24%, and three several-fold, mostly as the defect began in another form. At the full cutoff and with opposite finite differences, 12 hops' r²SCAN prefactors moved by 0.08 of a decade (root mean square; 20%), but the harmonic approximation itself wasn't tested. Converged again in cells eight times as large, in r²SCAN at the lower cutoff, 61 barriers moved by 0.10 eV (root mean square; 12% of their mean), and most where the defect rearranges the film widely. Nine more had saddles whose filled level lay over r²SCAN's conduction edge or within 0.3 eV of it, and at least four of those ionised. Even with their electrons kept at the defect, the nine fell by 25% on average (17% in HSE06 at those structures), and two by over 75%. ", "lab_check": "Nothing that this method gives for defects in this film has been checked against measurements. Against six measured amorphous oxides with Sn or Mg, HSE06's gaps were on average 31% too narrow, and HISS's and DD-PBE0's 12 and 15% off (root mean squares). What follows is of the same method in oxides of In, Ga and Zn alone. We found no measurement of single hops in a film, or of H⁻'s, so only H⁺'s long-range diffusion was tested. For H⁺ in crystalline In₂O₃, HSE06's diffusivity at 450 °C was 6 times the measured one, within our bar of 30 times, but its activation energy was 44% (0.21 eV) too high, which misses our bar of 25%. In amorphous InGaZnO₄, HSE06's diffusivity (a geometric mean of eight cells) was off from four measured ones by a factor of 12 (from the logarithms' root mean square), within the bar of 30, being about 12 times too low at 100 °C and 19 times too high at 400. Its activation energy was 54% (0.44 eV) over the slope through those four, which misses the bar of 25%, and the other methods' were 46 to 68% over. The search was widened after the first comparison, in which HSE06 had a factor of 14 and 61%. The four are from one study, by way of a later paper's figure, of films rich in H whose ratio we took to be 1:1:1, and don't lie on one line: deuterium's slope up to 200 °C is 0.89 eV, and H's from 300 °C is 1.29. In crystalline ZnO, where we set no bar as measured slopes disagree, HSE06's diffusivity at 300 °C was about 85 times two measured ones, which traps may lower. Models of films' anneals and transistors' drift that were built on like calculations have missed their tests against measurements.", "cell": {"atoms": "In30 Sn10 Zn20 O85", "side_Å": 12.25, "film's_density_g/cm³": 6.55}, "site": "cell 4, site 136, an O that was chosen at random, apart from its cell's others", "charges": [{"charge": "+1", "start": {"hydrogen_is": "a hydroxyl", "hydrogen": [{"nearest_O_Å": 0.978, "next_O_Å": 2.09, "between_those_O_Å": 2.9, "nearest_O's_metals": "In at 2.16 Å (5 O), In at 2.36 Å (6 O)", "Bader_charge_e": 0.6}]}, "search": "14 relaxations at neighbouring places, 28 NEBs and 31 saddles", "hops": [{"hop": "the proton moves to another O", "saddles_on_the_way": 1, "H_moves_Å": [1.6], "film's_change": {"furthest_move": "In by 0.79 Å", "move_over_0.5_Å": "2 In, 2 Zn and 2 O", "bonds_broken": "1 In–O and 1 Zn–O", "bonds_made": "3 In–O and 1 Zn–O"}, "saddle": {"its_unstable_mode_moves_most": "H", "hydrogen": [{"nearest_O_Å": 1.134, "next_O_Å": 1.4, "between_those_O_Å": 2.5, "nearest_O's_metals": "Zn at 1.93 Å (4 O), Zn at 2.01 Å (4 O), Sn at 2.18 Å (6 O)", "Bader_charge_e": 0.62}], "atoms_within_3.5_Å_of_the_moving_H_xyz": "H 0.00 0.00 0.00; O -0.44 0.88 -0.56; O 0.90 -0.90 0.58; Zn 0.10 0.22 -2.29; Zn 0.47 2.55 0.11; In 0.89 0.09 2.43; O -2.51 -1.26 -0.02; O 1.47 2.00 1.69; In 2.81 -0.75 -0.79; O 1.61 -1.10 -2.45; Sn -2.29 2.00 -0.89; O -1.18 -1.24 -2.69", "imaginary_wavenumber_cm⁻¹": 631}, "end": {"hydrogen_is": "a hydroxyl", "hydrogen": [{"nearest_O_Å": 1.017, "next_O_Å": 1.61, "between_those_O_Å": 2.58, "nearest_O's_metals": "Zn at 1.95 Å (4 O), Zn at 2.01 Å (5 O), Sn at 2.17 Å (6 O)", "Bader_charge_e": 0.64}]}, "end_over_the_start_eV": {"r²SCAN": 0.18, "HSE06": 0.22, "DD-PBE0": 0.22, "HISS": 0.25, "HSE06, relaxed": 0.21}, "barrier_eV": {"r²SCAN": 0.6, "HSE06": 0.66, "DD-PBE0": 0.66, "HISS": 0.76, "HSE06, relaxed": 0.66}, "barrier's_range_across_methods": {"eV": 0.16, "percent_of_their_mean": 24}, "zero-point_change_eV": -0.13, "rates": {"100 °C": {"prefactor_THz": 360.0, "log10_of_the_rate_per_second": {"r²SCAN": 6.4, "HSE06": 5.7, "DD-PBE0": 5.6, "HISS": 4.3, "HSE06, relaxed": 5.7}, "range_in_decades": 2.1, "H's_rate_over_D's": 3.6}, "250 °C": {"prefactor_THz": 120.0, "log10_of_the_rate_per_second": {"r²SCAN": 8.3, "HSE06": 7.7, "DD-PBE0": 7.7, "HISS": 6.7, "HSE06, relaxed": 7.8}, "range_in_decades": 1.5, "H's_rate_over_D's": 2.5}, "400 °C": {"prefactor_THz": 64.0, "log10_of_the_rate_per_second": {"r²SCAN": 9.3, "HSE06": 8.9, "DD-PBE0": 8.9, "HISS": 8.1, "HSE06, relaxed": 8.9}, "range_in_decades": 1.2, "H's_rate_over_D's": 2.1}}}, {"hop": "the proton moves to another O", "saddles_on_the_way": 2, "at_the_highest": "H turns on its O", "H_moves_Å": [3.6], "film's_change": {"furthest_move": "O by 0.59 Å", "move_over_0.5_Å": "1 O"}, "saddle": {"its_unstable_mode_moves_most": "H", "hydrogen": [{"nearest_O_Å": 0.964, "next_O_Å": 2.62, "between_those_O_Å": 3.15, "nearest_O's_metals": "In at 2.13 Å (5 O), In at 2.26 Å (6 O)", "Bader_charge_e": 0.5}], "atoms_within_3.5_Å_of_the_moving_H_xyz": "H 0.00 0.00 0.00; O -0.79 -0.30 0.46; In -0.82 1.31 1.87; In 1.61 0.35 -1.83; In -0.48 -2.46 -0.13; O 1.30 -1.89 -1.26; O 2.74 0.06 0.01; O 1.08 0.79 2.65; O -0.02 3.01 0.89; O 0.10 -0.02 -3.15; O 0.88 -2.68 1.46; O -2.06 2.08 -1.34; Zn 2.77 1.03 1.68; O -1.97 -2.32 -1.58; Zn -1.40 1.29 -2.89; In 2.65 -2.19 0.51", "imaginary_wavenumber_cm⁻¹": 502}, "end": {"hydrogen_is": "a hydroxyl", "hydrogen": [{"nearest_O_Å": 0.996, "next_O_Å": 1.81, "between_those_O_Å": 2.8, "nearest_O's_metals": "In at 2.19 Å (6 O), In at 2.25 Å (4 O), In at 2.31 Å (6 O)", "Bader_charge_e": 0.61}]}, "end_over_the_start_eV": {"r²SCAN": 0.56, "HSE06": 0.69, "DD-PBE0": 0.69, "HISS": 0.89, "HSE06, relaxed": 0.67}, "barrier_eV": {"r²SCAN": 0.85, "HSE06": 0.85, "DD-PBE0": 0.85, "HISS": 0.84, "HSE06, relaxed": 0.85}, "barrier's_range_across_methods": {"eV": 0.01, "percent_of_their_mean": 2}, "zero-point_change_eV": -0.01, "other_saddles_that_slow_it": [{"over_r²SCAN's_highest_eV": {"r²SCAN": -0.02, "HSE06": 0.02, "DD-PBE0": 0.02, "HISS": 0.15}, "imaginary_wavenumber_cm⁻¹": 523, "zero-point_change_eV": -0.11, "prefactor_THz": {"100 °C": 80.0, "250 °C": 30.0, "400 °C": 18.0}}], "rates": {"100 °C": {"prefactor_THz": 4.5, "log10_of_the_rate_per_second": {"r²SCAN": 1.1, "HSE06": 1.2, "DD-PBE0": 1.1, "HISS": 0.5, "HSE06, relaxed": 1.2}, "range_in_decades": 0.7, "H's_rate_over_D's": 1.6}, "250 °C": {"prefactor_THz": 4.3, "log10_of_the_rate_per_second": {"r²SCAN": 4.4, "HSE06": 4.4, "DD-PBE0": 4.4, "HISS": 3.9, "HSE06, relaxed": 4.4}, "range_in_decades": 0.5, "H's_rate_over_D's": 1.5}, "400 °C": {"prefactor_THz": 4.3, "log10_of_the_rate_per_second": {"r²SCAN": 6.2, "HSE06": 6.2, "DD-PBE0": 6.1, "HISS": 5.7, "HSE06, relaxed": 6.2}, "range_in_decades": 0.4, "H's_rate_over_D's": 1.5}}, "notes": ["Its rates, and H's over D's (in r²SCAN), count the other saddle given too, while the barrier and the prefactor beside them are those of r²SCAN's highest alone. A height over it is from single points at both saddles, as the search left them, with spin tested only at a narrow gap. Relaxed HSE06 takes HSE06's."]}, {"hop": "the proton moves to another O", "saddles_on_the_way": 1, "H_moves_Å": [1.77], "film's_change": {"furthest_move": "In by 0.78 Å", "move_over_0.5_Å": "2 In, 2 Zn and 2 O", "bonds_broken": "1 In–O and 1 Zn–O", "bonds_made": "2 In–O and 1 Zn–O"}, "saddle": {"its_unstable_mode_moves_most": "H", "hydrogen": [{"nearest_O_Å": 1.173, "next_O_Å": 1.37, "between_those_O_Å": 2.52, "nearest_O's_metals": "Sn at 2.19 Å (5 O), Sn at 2.24 Å (6 O), In at 2.30 Å (6 O)", "Bader_charge_e": 0.62}], "atoms_within_3.5_Å_of_the_moving_H_xyz": "H 0.00 0.00 0.00; O -1.13 -0.08 -0.29; O 1.22 -0.20 0.59; O 0.44 2.17 -0.98; In -0.95 -2.23 0.48; O 0.54 -2.29 -1.22; Sn -2.25 0.75 1.41; O -1.59 -1.02 2.15; In 1.71 1.20 2.06; In 2.04 -2.20 0.25; O -0.08 -0.10 -3.05; Sn -1.95 -0.14 -2.37; Zn 1.17 1.37 -2.49; O -2.24 2.60 0.57", "imaginary_wavenumber_cm⁻¹": 1017}, "end": {"hydrogen_is": "a hydroxyl", "hydrogen": [{"nearest_O_Å": 1.005, "next_O_Å": 1.65, "between_those_O_Å": 2.59, "nearest_O's_metals": "Sn at 2.17 Å (6 O), Sn at 2.25 Å (5 O), In at 2.44 Å (6 O)", "Bader_charge_e": 0.63}]}, "end_over_the_start_eV": {"r²SCAN": 0.07, "HSE06": 0.09, "DD-PBE0": 0.09, "HISS": 0.08, "HSE06, relaxed": 0.08}, "barrier_eV": {"r²SCAN": 0.87, "HSE06": 0.92, "DD-PBE0": 0.92, "HISS": 1.0, "HSE06, relaxed": 0.91}, "barrier's_range_across_methods": {"eV": 0.13, "percent_of_their_mean": 14}, "zero-point_change_eV": -0.12, "rates": {"100 °C": {"prefactor_THz": 570.0, "log10_of_the_rate_per_second": {"r²SCAN": 3.0, "HSE06": 2.4, "DD-PBE0": 2.3, "HISS": 1.2, "HSE06, relaxed": 2.5}, "range_in_decades": 1.7, "H's_rate_over_D's": 5.3}, "250 °C": {"prefactor_THz": 150.0, "log10_of_the_rate_per_second": {"r²SCAN": 5.7, "HSE06": 5.3, "DD-PBE0": 5.3, "HISS": 4.5, "HSE06, relaxed": 5.4}, "range_in_decades": 1.2, "H's_rate_over_D's": 3.2}, "400 °C": {"prefactor_THz": 75.0, "log10_of_the_rate_per_second": {"r²SCAN": 7.3, "HSE06": 7.0, "DD-PBE0": 7.0, "HISS": 6.4, "HSE06, relaxed": 7.1}, "range_in_decades": 1.0, "H's_rate_over_D's": 2.5}}}]}, {"charge": "−1", "start": {"hydrogen_is": "H on metal", "hydrogen": [{"nearest_O_Å": 2.488, "its_metals": "Sn at 1.86 Å (5 O), In at 2.07 Å (4 O)", "Bader_charge_e": -0.42}]}, "search": "22 relaxations at neighbouring places, 12 NEBs and 18 saddles", "ionising": "It can give electrons to the conduction band, as it becomes a hydroxyl. In r²SCAN the lowest such way found has its top 0.82 eV over the start. That is only an upper bound, and has no rate, since the band lies well over its true edge at this k-point.", "hops": [{"hop": "H moves among the metals", "saddles_on_the_way": 1, "H_moves_Å": [1.53], "film's_change": {"furthest_move": "O by 1.30 Å", "move_over_0.5_Å": "2 O and 1 Zn", "bonds_broken": "1 In–O and 1 Zn–O", "bonds_made": "1 In–O and 1 Zn–O"}, "saddle": {"its_unstable_mode_moves_most": "O", "hydrogen": [{"nearest_O_Å": 2.553, "its_metals": "In at 1.76 Å (3 O), Sn at 2.30 Å (5 O)", "Bader_charge_e": -0.36}], "moving_O's_metals": "Zn at 1.90 Å (4 O), Zn at 1.94 Å (4 O), In at 2.04 Å (6 O)", "atoms_within_3.5_Å_of_the_moving_O_xyz": "O 0.00 0.00 0.00; Zn 1.51 -0.77 0.86; Zn -0.87 -1.67 -0.45; In -0.98 1.79 0.02; H -0.03 0.04 -2.63; O 1.09 -2.51 0.12; In -0.62 -0.51 2.68; O -1.29 -2.03 1.43; In 1.69 0.34 -2.39; O 0.74 2.75 0.87; O -2.64 0.86 -1.11; O -1.06 1.53 2.41; O 2.65 0.66 1.37; O -0.14 2.62 -1.79; O -1.77 -1.75 -2.12; O 1.38 -1.28 2.80", "imaginary_wavenumber_cm⁻¹": 145}, "end": {"hydrogen_is": "H on metal", "hydrogen": [{"nearest_O_Å": 2.461, "its_metals": "In at 1.71 Å (3 O)", "Bader_charge_e": -0.31}]}, "end_over_the_start_eV": {"r²SCAN": 0.1, "HSE06": -0.05, "DD-PBE0": -0.06, "HISS": -0.24, "HSE06, relaxed": -0.09}, "barrier_eV": {"r²SCAN": 0.38, "HSE06": 0.33, "DD-PBE0": 0.33, "HISS": 0.26, "HSE06, relaxed": 0.31}, "barrier's_range_across_methods": {"eV": 0.12, "percent_of_their_mean": 37}, "zero-point_change_eV": 0.01, "rates": {"100 °C": {"prefactor_THz": 2.2, "log10_of_the_rate_per_second": {"r²SCAN": 7.2, "HSE06": 7.9, "DD-PBE0": 8.0, "HISS": 8.8, "HSE06, relaxed": 8.1}, "range_in_decades": 1.6, "H's_rate_over_D's": 1.1}, "250 °C": {"prefactor_THz": 2.4, "log10_of_the_rate_per_second": {"r²SCAN": 8.7, "HSE06": 9.2, "DD-PBE0": 9.2, "HISS": 9.8, "HSE06, relaxed": 9.4}, "range_in_decades": 1.2, "H's_rate_over_D's": 1.0}, "400 °C": {"prefactor_THz": 2.5, "log10_of_the_rate_per_second": {"r²SCAN": 9.5, "HSE06": 10.0, "DD-PBE0": 10.0, "HISS": 10.4, "HSE06, relaxed": 10.1}, "range_in_decades": 0.9, "H's_rate_over_D's": 1.0}}}, {"hop": "H moves among the metals", "saddles_on_the_way": 1, "H_moves_Å": [3.29], "film's_change": {"furthest_move": "O by 1.45 Å", "move_over_0.5_Å": "1 O", "bonds_broken": "2 In–O", "bonds_made": "1 In–O"}, "saddle": {"its_unstable_mode_moves_most": "H", "hydrogen": [{"nearest_O_Å": 2.129, "its_metals": "Zn at 1.75 Å (4 O), In at 1.87 Å (4 O)", "Bader_charge_e": -0.35}], "atoms_within_3.5_Å_of_the_moving_H_xyz": "H 0.00 0.00 0.00; Zn -0.56 1.65 -0.01; In 0.30 -0.50 1.78; O -1.58 0.57 -1.31; O 0.77 -1.98 0.27; O 0.87 1.59 1.50; In 2.10 -1.17 -1.28; Zn -0.60 -0.15 -2.71; O 2.50 0.96 -1.72; O 0.57 2.99 -1.16; O -1.77 1.67 2.18; In 2.36 2.27 -0.02; O 0.89 -1.51 -2.92", "imaginary_wavenumber_cm⁻¹": 444}, "end": {"hydrogen_is": "H on metal", "hydrogen": [{"nearest_O_Å": 2.529, "its_metals": "In at 1.78 Å (4 O), In at 2.30 Å (4 O)", "Bader_charge_e": -0.42}]}, "end_over_the_start_eV": {"r²SCAN": 0.17, "HSE06": 0.06, "DD-PBE0": 0.06, "HISS": -0.06, "HSE06, relaxed": 0.07}, "barrier_eV": {"r²SCAN": 1.49, "HSE06": 1.48, "DD-PBE0": 1.49, "HISS": 1.6, "HSE06, relaxed": 1.48}, "barrier's_range_across_methods": {"eV": 0.13, "percent_of_their_mean": 9}, "zero-point_change_eV": -0.02, "rates": {"100 °C": {"prefactor_THz": 13.0, "log10_of_the_rate_per_second": {"HSE06": -6.9, "DD-PBE0": -7.0, "HISS": -8.6, "HSE06, relaxed": -6.8}, "range_in_decades": 1.7, "H's_rate_over_D's": 1.4}, "250 °C": {"prefactor_THz": 12.0, "log10_of_the_rate_per_second": {"HSE06": -1.2, "DD-PBE0": -1.3, "HISS": -2.4, "HSE06, relaxed": -1.1}, "range_in_decades": 1.2, "H's_rate_over_D's": 1.4}, "400 °C": {"prefactor_THz": 12.0, "log10_of_the_rate_per_second": {"HSE06": 2.0, "DD-PBE0": 1.9, "HISS": 1.1, "HSE06, relaxed": 2.0}, "range_in_decades": 1.0, "H's_rate_over_D's": 1.3}}, "notes": ["At the saddle, in r²SCAN, the highest filled level lies over the conduction edge or within 0.3 eV of it, so in a larger cell the band may take its electrons."]}]}], "note_on_the_runs": "A run of rough relaxations has up to four, with the time of all and the steps of the longest.", "run_times": ["rough r²SCAN relaxations of a search, in our DFT code, 10 runs (146 atoms): 124 to 950 s each on 4 vCPUs (AMD EPYC, Intel Xeon).", "rough r²SCAN bands, with their saddles and descents, in our DFT code, 40 runs (146 atoms): 126 to 3,316 s each on 4 vCPUs (AMD EPYC, Intel Xeon).", "r²SCAN saddle search and single point, in our DFT code, 6 runs (146 atoms): 161 to 392 s each on 8 vCPUs (AMD EPYC, Intel Xeon).", "single points in HSE06, DD-PBE0, HISS, with the search for lower states, in our DFT code, 10 runs (146 atoms): 34 to 84 s each on one H100.", "HSE06 saddle search and single point, in our DFT code, 5 runs (146 atoms): 26 to 30 s each on one H100.", "r²SCAN relaxation and single point, in our DFT code, 5 runs (146 atoms): 142 to 354 s each on 8 vCPUs (AMD EPYC, Intel Xeon).", "HSE06 relaxation and single point, in our DFT code, 5 runs (146 atoms): 19 to 22 s each on one H100.", "the whole cell's rough r²SCAN force constants, by finite differences, in our DFT code, 8 runs (146 atoms): 134 to 180 s each on one H100.", "single points in r²SCAN, HSE06, DD-PBE0, HISS, with the search for lower states, in our DFT code, 2 runs (146 atoms): 48 to 64 s each on one H100."]}